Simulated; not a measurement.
{"formula": "Sr2GaTiO6", "space_group": "Fm-3m", "property": "electric field gradients and quadrupole couplings", "method": {"name": "r²SCAN", "program": "dft", "known_error": "In our tests on 74 crystals, none a known magnet or with a U, 83 quadrupole couplings lay typically 10% from the measured ones, but small ones can be far off, and in four salts with nearly degenerate d orbitals Fe's Mössbauer splittings were mostly 1.6 to 3 times too large."}, "notes": ["The gradients are for atoms at rest. Vzz is the tensor's principal value of largest size. A coupling is the size of eQVzz/h, for the isotope's tabulated quadrupole moment Q (Stone, IAEA, INDC(NDS)-0833, 2021).", "The gradients are those of the magnetic state, whose order, uneven filling of the orbitals or slight distortion can give a site a gradient or an asymmetry that the structure's symmetry forbids. Where it makes a site's atoms differ, the largest is given. An NQR line leaves out the hyperfine field of that order, which would split it.", "The remaining notes are on the crystal's structure and ground state.", "r²SCAN can give a metal moments that are too large, or that the real one lacks, and can choose the wrong order."], "caution": "The crystal's structure or ground state is in some doubt; see the notes after the results.", "structure": {"cell": {"a": 7.812}, "sites": [["Sr", "8c", 0.25, 0.25, 0.25], ["Ga", "4a", 0, 0, 0], ["Ti", "4b", 0.5, 0.5, 0.5], ["O", "24e", 0.2511, 0, 0]], "relaxed_in": "r²SCAN", "starting_structure": "a calculated one from the Alexandria database"}, "values": {"sites": {"Sr": {"Vzz_1e21_V_per_m2": 0.0}, "Ga": {"Vzz_1e21_V_per_m2": 0.0}, "Ti": {"Vzz_1e21_V_per_m2": 0.0}, "O": {"Vzz_1e21_V_per_m2": 1.69, "asymmetry": 0.0, "Vzz_axis": "along ⟨100⟩ (along its bonds to Ga and Ti)", "isotope": "17O", "quadrupole_coupling_size_MHz": 1.05, "highest_NQR_line_MHz": 0.314}}}, "ground_state": {"method": "r²SCAN", "program": "dft", "energy_above_hull_meV_per_atom": 69, "magnetic_order": "ferromagnetic", "kind_of_order_is_decided_in_this_method": false}, "notes_on_the_results": {"notes": ["Among the atoms of O, Vzz lies along 3 different directions.", "By Löwdin's projections, O's p orbital along the axis of Vzz holds 1.61 electrons, and the two across it 1.66 each on average. These counts move charge from anions to cations, so they compare only between sites with like neighbours, and to about 0.03 electron. In our tests an imbalance of under 0.2 electron followed the gradient poorly.", "The remaining notes are on the crystal's structure and ground state.", "The magnetic order is undecided, since the lowest states are too close to rank with confidence.", "The crystal's carriers and moments are those of holes in its anions' p bands. A functional without exact exchange spreads such holes too far, and so can a hybrid on the same symmetric structure. A real crystal would probably trap them, on single anions or in bonds between two, and not be a magnetic metal."]}, "run_times": {"this_property": ["r²SCAN single point with electric field gradients, 2 runs (10 atoms, spin-polarised): 10 s (12×12×12 k-mesh) and 21 s (15×15×15 k-mesh) on 16 vCPUs (Intel Xeon).", "r²SCAN single point (10 atoms, 9×9×9 k-mesh, spin-polarised): 17 s on 4 vCPUs (AMD EPYC).", "Together these used 9.4 vCPU-minutes."]}}